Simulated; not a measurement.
{"formula": "Hf3NbRh2", "space_group": "P4/mmm", "property": "plasma frequency and Fermi velocity", "method": {"name": "r²SCAN", "program": "The DFT code and BoltzTraP2 26.3.1", "known_error": "In our tests on 28 metals, its plasma frequencies missed the measured ones by 13% in the median and were mostly too high, most of all in the magnets Fe and FeSn, at 1.7 and 2.6 times the measured."}, "notes": ["BoltzTraP2 interpolated the bands from 462 irreducible k-points. The sums over the Fermi surface are at 300 K, without spin–orbit coupling. The plasma frequency is Drude's, unscreened. All electrons are taken to have one mean free path λ, which isn't calculated. Correlations that make electrons heavier are left out."], "structure": {"cell": {"a": 3.288, "c": 10.007}, "sites": [["Hf", "1a", 0, 0, 0], ["Hf", "2g", 0, 0, 0.3221], ["Nb", "1d", 0.5, 0.5, 0.5], ["Rh", "2h", 0.5, 0.5, 0.154]], "relaxed_in": "r²SCAN", "starting_structure": "a calculated one from the Alexandria database"}, "values": {"plasma_frequency_eV": 4.57, "rms_fermi_velocity_1e5_m_per_s": 4.76, "resistivity_times_mean_free_path_1e-16_ohm_m2": 11.8, "lowest_plasma_frequency_eV": 2.4, "highest_plasma_frequency_eV": 5.33, "resistivity_times_mean_free_path_along_best_axis_1e-16_ohm_m2": 8.69, "resistivity_times_mean_free_path_along_worst_axis_1e-16_ohm_m2": 39.9}, "ground_state": {"method": "r²SCAN", "program": "dft", "energy_above_hull_meV_per_atom": 26, "magnetic_order": "none"}, "notes_on_the_results": {"notes": ["The plasma frequency is 5.33 eV in the ab plane and 2.40 along c, with a root mean square of 4.57. On their own k-mesh, these sums have 0.64 states per eV and atom at the Fermi level.", "The resistivity times λ is 8.69 × 10⁻¹⁶ Ω m² in the ab plane and 39.9 along c, with a harmonic mean of 11.8."]}, "run_times": {"this_property": ["r²SCAN single point with band energies, 4 runs (6 atoms, 392 k-points): from 14 s (bands at 84 k-points) to 31 s (bands at 320 k-points) on 4 vCPUs (AMD EPYC), summing to 92 s.", "r²SCAN single point with band energies (6 atoms, 392 k-points, bands at 462 k-points): 13 s on 16 vCPUs (AMD EPYC).", "BoltzTraP2, band interpolation and Boltzmann transport, 3 runs (6 atoms, 6 bands): from 5 s (84 irreducible k-points) to 7 s (462 irreducible k-points) on 4 vCPUs (AMD EPYC), summing to 17 s.", "Together these used 11 vCPU-minutes."]}}